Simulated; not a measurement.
{"formula": "BiTeI", "space_group": "P3m1", "property": "relaxed structure and ground state", "method": {"name": "vdW-DF-cx", "program": "VASP 6.6.1", "in_general": "The crystal is relaxed with density functional theory in VASP, a plane-wave PAW code, using vdW-DF-cx, a nonlocal van der Waals functional, with spin. DFT starts from a learned potential's guess (PET-MAD or PET-OMat) where that lies near the starting structure, and from the starting structure too where the guess goes far. A few collinear magnetic orders are tried wherever a moment survives, and the relaxation keeps the starting symmetry unless such an order lowers it. All this is at 0 K, for perfectly ordered crystals, without zero-point energy, spin–orbit coupling or a Hubbard U. VASP gives the energies, forces and stresses, and our own optimiser moves the atoms and the cell, with the stress corrected for the finite cutoff.", "caveats": ["Spin–orbit coupling, which is left out, may narrow or close this gap. In our tests on 266 insulators with bismuth, pooled over methods from PBE and r²SCAN to hybrids and G₀W₀, it took 0.45 eV off the gap in the median, and up to 1.7.", "It is sometimes given in P3, a subgroup of this structure's P3m1."]}, "structure": {"cell": {"a": 4.336, "c": 6.868}, "sites": [["Bi", "1a", 0, 0, 0], ["Te", "1b", "1/3", "2/3", 0.2509], ["I", "1c", "2/3", "1/3", 0.6929]], "relaxed_in": "vdW-DF-cx", "starting_structure": "a calculated one from the Materials Project", "before_relaxation": {"space_group": "P3m1", "cell": {"a": 4.396, "c": 7.223}, "sites": [["Bi", "1a", 0, 0, 0], ["Te", "1b", "1/3", "2/3", 0.2345], ["I", "1c", "2/3", "1/3", 0.7102]]}}, "values": {"volume_Å3_per_atom": 37.27, "density_g_per_cm3": 6.88, "formation_energy_eV_per_atom": -0.343, "band_gap_eV": 1.12, "least_direct_gap_eV": 1.15, "magnetic_order": "none"}, "notes_on_the_results": {"notes": ["Relaxed BiTeI: space group P3m1, 3 atoms in the primitive cell, 37.27 Å³ per atom, 6.88 g/cm³", "Neighbours: Bi has 3 Te at 3.04 Å and 3 I at 3.27 Å [BiTe₃I₃ octahedron, angles 83 to 93°]. Te has 3 Bi at 3.04 Å. I has 3 Bi at 3.27 Å.", "The strongest bonds, judged by their lengths, form layers, and the shortest contact between those is Te–I at 3.93 Å.", "Formation energy: −0.343 eV per atom, from rhombohedral Bi (space group R-3m), trigonal Te (space group P3_121) and solid I₂ (space group Cmce).", "Magnetism: no moments survive from a start with parallel spins.", "Band gap (vdW-DF-cx): 1.12 eV, indirect, from a point near k = (0.04, 0, 0.48) to A. At their nearest, the two edges' k-points lie 0.07 Å⁻¹ apart. The least direct gap is 1.15 eV, at A. Spin–orbit coupling, which is left out, may narrow or close this gap. In our tests on 266 insulators with bismuth, pooled over methods from PBE and r²SCAN to hybrids and G₀W₀, it took 0.45 eV off the gap in the median, and up to 1.7. Here k is in the reciprocal axes of the conventional cell."]}, "run_times": {"this_calculation": ["VASP, vdW-DF-cx single point (3 atoms, 75 k-points, spin-polarised, light settings): 17 s on 16 vCPUs (AMD EPYC).", "The learned potential PET-OMat, finite-difference Hessian to precondition DFT's relaxation, 2 runs (3 atoms): 7 to 8 s each on 4 vCPUs (AMD EPYC).", "VASP, vdW-DF-cx relaxation, 2 runs (3 atoms): 49 s (240 k-points, 3 steps) and 72 s (75 k-points, 5 steps) on 16 vCPUs (AMD EPYC).", "VASP, vdW-DF-cx single point with band energies, 2 runs (3 atoms, 108 k-points): 28 s (bands at 21 k-points) and 43 s (bands at 136 k-points) on 16 vCPUs.", "Together these used 57 vCPU-minutes."]}}